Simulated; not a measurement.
{"formula": "Rb3U2ZrSe6", "space_group": "C2/m", "property": "band gap", "method": {"name": "HSE06, without phonons or spin–orbit coupling", "program": "dft", "known_error": "In our tests HSE06 left no gap in two magnets that are measured to have one of about 1 eV or more."}, "notes": ["The calculation keeps the crystal's symmetry, so it could miss a gap that needs orbitals or charges to order, or atoms to pair.", "The remaining notes are on the crystal's structure and ground state.", "A partly filled 5f shell has several states in r²SCAN, and a calculation can end in one that is up to 0.1 eV per atom above the lowest, with another gap and another ranking of the magnetic orders. In our tests, r²SCAN's volumes for metals with moments on uranium ran from 4% too small to 7% too large.", "DFT can miss strong correlation in the 5f bands of uranium, so the real states at the Fermi level may be quite different.", "r²SCAN+rVV10 can give a metal moments that are too large, or that the real one lacks, and can choose the wrong order."], "caution": "Some of these results are doubtful; see the notes after them.", "values": {"band_gap_eV": 0.0}, "structure": {"cell": {"a": 7.232, "b": 12.53, "c": 8.302, "beta": 106.91}, "sites": [["Rb", "2a", 0, 0, 0], ["Rb", "4g", 0, 0.3309, 0], ["U", "4h", 0, 0.1664, 0.5], ["Zr", "2d", 0, 0.5, 0.5], ["Se", "4i", 0.2483, 0, 0.7001], ["Se", "8j", 0.2257, 0.3407, 0.699]], "relaxed_in": "r²SCAN+rVV10", "starting_structure": "a calculated one from the Alexandria database"}, "ground_state": {"method": "r²SCAN+rVV10", "program": "dft", "energy_above_hull_meV_per_atom": 25, "band_gap_eV": 0.0, "band_gap_with_spin_orbit_eV": 0.0, "magnetic_order": "antiferromagnetic", "kind_of_order_is_decided_in_this_method": false}, "notes_on_the_results": {"notes": ["HSE06's state is the lower of two that were found with the d or f orbitals filled differently, by 5 meV per atom.", "The remaining notes are on the crystal's structure and ground state.", "The ground state's moments on uranium are the spins alone, without the orbital moments that spin–orbit coupling brings. The real moments on uranium, and their order, may be quite different, and in many such metals they vanish.", "The magnetic order is undecided, since the lowest states are too close to rank with confidence."]}, "run_times": {"this_property": ["HSE06 single point with band energies, 2 runs (24 atoms, 20 k-points, bands at 12 k-points, spin-polarised): 84 min to 1.7 h each on 32 vCPUs (Intel Xeon).", "PBEsol+U single point, 3 runs (24 atoms, 4 k-points, spin-polarised): 27 to 83 s each on 4 vCPUs (Intel Xeon), summing to 2.5 min.", "PBEsol+U search for the lowest filling of the orbitals (24 atoms, 4 k-points, spin-polarised, light settings): 5.4 min on 4 vCPUs (Intel Xeon).", "HSE06 single point with band energies, with its SCF unconverged, 4 runs (24 atoms, 20 k-points, bands at 12 k-points, spin-polarised): 9.1 to 20 min each on 32 vCPUs (Intel Xeon), summing to 51 min.", "Together these used 126 vCPU-hours."]}}